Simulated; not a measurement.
{"material": "amorphous SiO₂/largely crystalline HfO₂ with an oxide layer of 50% Pr and 50% W", "family": "dipole layers between amorphous silica and largely crystalline hafnia", "design": {"dopant": "Pr", "codopant": "W", "share": 50}, "added_cations_1e14_per_cm2": {"Pr": 3.63, "W": 3.63}, "method": "Learned potentials made this structure. NEP89 quenched the two films, and PET-MAD relaxed them, and then, with every mass set to 25 u, melted the middle of the stack at 5000 K, held it at 3200 K for 4.5 ps, cooled it to 1400 K in 9 ps and then to 100 K, and relaxed it. r²SCAN in our DFT code at 500 eV (PAW, Γ point, dipole correction) then relaxed it for up to 12 steps, towards 0.12 eV/Å. Atoms tagged 0 stayed where the potentials put them, and those tagged 2 moved as one body. The undoped stacks' and crystalline oxides' values were calculated beforehand in our DFT code, with the same PAW files. A threshold shift is the vacuum step of a blank, which is the same stack with a layer of HfO₂, less this stack's. The learned potential is poor for open 4f shells, so it melted La in place of Pr, and only the DFT relaxation tells the two apart. There Pr is trivalent, with its 4f electrons held in the core, so their levels are left out of the gap.", "check_against_measurements": "This method missed its check: for six elements, differences between mean shifts were 0.32 V off, where 0.25 was allowed and predicting no change gives 0.44. That supports a large change's direction, and not its size. The other quantities are unchecked. No measured shift was compared for Pr. No measured shift was compared for W.", "limits": "There is no silicon channel, gate metal or fixed charge, and the layer was put at the interface by hand. The potentials have no explicit long-range electrostatics. PET-MAD's energies favour large dipoles more than r²SCAN's do, so it probably exaggerates differences between layers. The slab's free faces can set its gap. The melt's height is fixed by an assumed volume for each oxide, which the added thickness mostly repeats.", "note": "This is one small glass. Its step scatters from glass to glass by 0.6 to 1.2 V, depending on the layer, so only the mean of many is a prediction. A state's shares are as our DFT code divides it among the atoms, and another division would give other shares.", "caution": "Some of these results are doubtful; see the notes after them.", "zero_of_the_shifts": "The blank only adds HfO₂ to HfO₂, which should shift nothing, yet its vacuum step lies 0.26 ± 0.05 V from that of the stack with no layer, for an unknown cause. So the zero of these shifts is unsure by about that much, and those from the blank were mostly more negative than the measured ones.", "threshold_shift_of_all_cells_V": {"mean": -0.408, "standard_error": 0.081, "cells": 127, "mean_from_the_stack_with_no_layer": -0.145}, "r2SCAN": {"vacuum_step_hafnia_less_silica_eV": -1.327, "slab_gap_eV": 3.104, "highest_filled_state_shares": {"O": 0.97, "Si": 0.0, "Hf": 0.01, "Pr": 0.01, "W": 0.01}, "lowest_empty_state_shares": {"O": 0.39, "Si": 0.0, "Hf": 0.04, "Pr": 0.03, "W": 0.54}, "threshold_shift_V": -0.363, "largest_force_left_eV_per_angstrom": 0.091, "dopants": {"Pr": {"effective_coordination_number": 5.87, "oxygen_bond_angstrom": 2.395, "share_of_its_oxygens_on_Si": 0.19, "share_of_its_oxygens_on_Hf": 0.59}, "W": {"effective_coordination_number": 4.14, "oxygen_bond_angstrom": 1.819, "share_of_its_oxygens_on_Si": 0.06, "share_of_its_oxygens_on_Hf": 0.5}}, "Si_O_Si_bridges": 46, "oxygens_on_one_Si": 4, "O_O_bonds": 0}, "structure_from_the_learned_potentials": {"cell_angstrom": [10.5, 10.5, 30.0], "elements": "O O O O O O O O O Si O O Si Si O Si Si Si O O O O O O O Si O O O O O Si O O O O O O O O O O Si Si Si O Si O O O Si O O O Si Si O O Si Si Si O Si O Si Si O O Si O Si Si O Hf O O O O O O O Hf Hf O O O Hf Hf O Hf O O O Hf Hf O Hf O O O Hf O O O O O O Hf O O O O Hf O O Hf O Hf Hf O O O O Hf O Hf O O O O O Hf O Hf Hf O Hf Hf O Hf O Hf O O Pr O O O O W Pr O O O Pr O W O W O Pr W O O O O O O O O", "tags": "10010001001010111010110111011000110111100011001000000010111011111011000022212112122111212112221111111212121121222111112212211211122222122122212211111111111111111111111111", "positions_angstrom": [[2.426, 2.607, 10.192], [7.977, 2.748, 6.827], [0.426, 9.484, 7.409], [2.585, 9.954, 12.628], [2.584, 2.646, 5.7], [4.185, 0.449, 6.161], [9.515, 9.741, 5.223], [1.56, 5.734, 9.787], [2.039, 4.202, 7.726], [7.746, 1.691, 8.023], [0.11, 6.458, 11.803], [6.371, 1.012, 7.566], [2.527, 1.167, 9.433], [0.568, 9.525, 5.783], [5.982, 4.256, 13.028], [5.303, 5.09, 9.649], [1.553, 5.844, 11.391], [9.56, 9.828, 8.197], [6.246, 10.156, 10.313], [1.297, 8.131, 5.286], [8.546, 6.094, 10.12], [4.014, 0.589, 9.641], [8.597, 4.931, 5.586], [8.601, 8.128, 11.814], [7.475, 1.987, 9.613], [2.287, 2.904, 11.798], [0.085, 3.268, 6.198], [8.017, 3.853, 14.678], [5.449, 6.303, 10.721], [8.351, 9.051, 7.442], [9.152, 0.88, 8.027], [5.559, 10.349, 6.819], [3.738, 2.81, 12.529], [10.159, 10.417, 15.129], [2.138, 6.81, 7.461], [1.498, 0.209, 10.249], [9.56, 9.392, 9.744], [6.2, 1.896, 11.92], [0.938, 7.838, 14.583], [9.245, 4.48, 8.169], [2.243, 1.184, 7.852], [7.773, 6.522, 7.537], [8.986, 6.548, 11.62], [4.391, 7.352, 11.424], [9.147, 3.828, 6.661], [1.614, 5.299, 5.403], [5.235, 3.219, 12.044], [8.038, 7.598, 5.2], [1.598, 0.23, 5.45], [6.657, 4.666, 8.796], [1.607, 3.85, 6.208], [4.051, 5.562, 8.719], [10.165, 6.702, 6.566], [6.602, 9.758, 5.679], [6.962, 1.008, 10.808], [1.216, 6.734, 6.126], [1.252, 1.759, 12.38], [8.224, 5.619, 12.694], [4.863, 9.715, 9.58], [2.69, 1.112, 6.283], [7.206, 5.003, 13.832], [2.888, 6.687, 11.804], [9.197, 9.531, 11.303], [4.116, 8.486, 10.276], [1.409, 0.156, 11.891], [8.066, 5.465, 8.717], [5.002, 3.78, 10.543], [8.26, 0.367, 11.601], [8.619, 6.443, 6.164], [5.19, 9.317, 8.051], [2.451, 5.576, 8.474], [8.099, 9.102, 5.83], [5.583, 3.914, 22.983], [4.113, 7.414, 24.37], [2.818, 2.167, 24.745], [4.235, 5.533, 21.038], [5.26, 9.164, 24.796], [4.934, 1.473, 17.526], [6.952, 5.683, 21.18], [8.113, 3.915, 22.793], [7.187, 2.511, 16.934], [6.7, 5.664, 23.273], [1.449, 2.167, 23.27], [7.377, 0.717, 14.811], [10.036, 7.947, 20.09], [1.92, 9.074, 21.065], [1.45, 9.166, 23.268], [0.45, 2.058, 19.481], [0.011, 2.164, 24.797], [5.924, 2.146, 19.095], [6.732, 4.037, 19.22], [2.819, 9.169, 24.742], [2.817, 5.67, 24.744], [4.113, 0.414, 24.373], [8.201, 3.921, 20.672], [3.835, 6.936, 15.822], [2.87, 4.034, 20.545], [9.896, 0.132, 19.669], [1.71, 2.204, 21.111], [1.414, 3.774, 19.14], [5.972, 9.141, 19.037], [2.863, 7.416, 22.785], [5.648, 0.292, 20.184], [5.258, 5.663, 24.795], [4.505, 10.418, 15.638], [8.068, 5.667, 24.749], [4.267, 2.647, 20.072], [0.82, 9.161, 19.228], [0.333, 3.916, 22.983], [7.382, 9.114, 20.926], [0.334, 7.416, 22.982], [0.012, 9.166, 24.796], [9.364, 7.415, 24.375], [7.258, 7.286, 18.948], [9.434, 2.302, 20.802], [5.594, 5.797, 19.501], [1.656, 5.699, 21.1], [7.19, 6.973, 16.59], [4.112, 3.913, 24.373], [8.113, 0.416, 22.791], [2.038, 7.502, 18.984], [8.07, 2.167, 24.75], [8.115, 7.414, 22.791], [6.394, 0.444, 16.434], [9.357, 5.449, 20.273], [6.701, 2.166, 23.275], [6.961, 2.19, 21.072], [8.792, 7.996, 15.554], [1.85, 5.336, 16.76], [2.863, 0.416, 22.787], [5.585, 0.416, 22.983], [9.366, 0.414, 24.374], [0.334, 0.416, 22.979], [1.448, 5.667, 23.269], [2.985, 7.212, 20.704], [5.26, 2.164, 24.8], [6.701, 9.165, 23.273], [8.138, 0.516, 20.568], [5.587, 7.414, 22.982], [9.363, 3.915, 24.377], [8.069, 9.168, 24.748], [8.358, 7.238, 20.679], [2.861, 3.916, 22.789], [0.01, 5.666, 24.798], [3.39, 8.588, 14.281], [9.401, 3.256, 18.361], [0.036, 8.375, 17.484], [2.475, 1.811, 16.639], [2.031, 9.61, 16.295], [8.628, 3.551, 16.695], [9.095, 1.58, 13.856], [4.223, 4.119, 15.847], [8.612, 5.412, 16.931], [4.853, 7.758, 19.989], [3.432, 0.462, 20.568], [4.054, 9.722, 18.397], [3.216, 0.302, 16.973], [10.456, 9.979, 12.221], [3.648, 5.43, 16.773], [7.35, 0.502, 18.552], [0.421, 5.828, 18.513], [10.419, 8.749, 15.679], [6.743, 6.151, 14.86], [1.621, 4.351, 12.04], [1.768, 0.524, 18.803], [6.508, 8.956, 16.992], [3.757, 5.062, 18.718], [4.953, 7.933, 12.769], [5.613, 6.062, 17.446], [9.913, 2.695, 15.857]]}, "structure_after_r2SCAN": {"cell_angstrom": [10.5, 10.5, 30.0], "elements": "O O O O O O O O O Si O O Si Si O Si Si Si O O O O O O O Si O O O O O Si O O O O O O O O O O Si Si Si O Si O O O Si O O O Si Si O O Si Si Si O Si O Si Si O O Si O Si Si O Hf O O O O O O O Hf Hf O O O Hf Hf O Hf O O O Hf Hf O Hf O O O Hf O O O O O O Hf O O O O Hf O O Hf O Hf Hf O O O O Hf O Hf O O O O O Hf O Hf Hf O Hf Hf O Hf O Hf O O Pr O O O O W Pr O O O Pr O W O W O Pr W O O O O O O O O", "tags": "10010001001010111010110111011000110111100011001000000010111011111011000022212112122111212112221111111212121121222111112212211211122222122122212211111111111111111111111111", "positions_angstrom": [[2.45, 2.607, 10.196], [7.977, 2.748, 6.827], [0.426, 9.484, 7.409], [2.634, 9.95, 12.613], [2.584, 2.646, 5.7], [4.185, 0.449, 6.161], [9.515, 9.741, 5.223], [1.586, 5.72, 9.797], [2.039, 4.202, 7.726], [7.746, 1.691, 8.023], [0.172, 6.482, 11.779], [6.371, 1.012, 7.566], [2.555, 1.172, 9.431], [0.568, 9.525, 5.783], [6.087, 4.195, 12.958], [5.304, 5.082, 9.641], [1.613, 5.852, 11.399], [9.56, 9.828, 8.197], [6.291, 10.124, 10.284], [1.297, 8.131, 5.286], [8.585, 6.113, 10.095], [4.047, 0.601, 9.633], [8.597, 4.931, 5.586], [8.651, 8.114, 11.824], [7.489, 1.983, 9.615], [2.322, 2.904, 11.803], [0.085, 3.268, 6.198], [8.179, 3.684, 14.55], [5.497, 6.303, 10.681], [8.351, 9.051, 7.442], [9.152, 0.88, 8.027], [5.559, 10.349, 6.819], [3.768, 2.794, 12.536], [10.299, 10.296, 15.11], [2.138, 6.81, 7.461], [1.529, 0.208, 10.24], [9.582, 9.383, 9.741], [6.17, 1.832, 11.882], [1.093, 7.755, 14.388], [9.245, 4.48, 8.169], [2.243, 1.184, 7.852], [7.773, 6.522, 7.537], [9.049, 6.538, 11.596], [4.46, 7.354, 11.394], [9.147, 3.828, 6.661], [1.614, 5.299, 5.403], [5.261, 3.182, 12.023], [8.038, 7.598, 5.2], [1.598, 0.23, 5.45], [6.657, 4.666, 8.796], [1.607, 3.85, 6.208], [4.051, 5.562, 8.719], [10.165, 6.702, 6.566], [6.602, 9.758, 5.679], [6.986, 0.978, 10.799], [1.216, 6.734, 6.126], [1.276, 1.755, 12.376], [8.345, 5.529, 12.63], [4.884, 9.72, 9.58], [2.69, 1.112, 6.283], [7.351, 4.862, 13.756], [2.957, 6.69, 11.796], [9.227, 9.52, 11.301], [4.136, 8.487, 10.263], [1.461, 0.149, 11.879], [8.066, 5.465, 8.717], [4.997, 3.776, 10.536], [8.298, 0.362, 11.589], [8.619, 6.443, 6.164], [5.19, 9.317, 8.051], [2.451, 5.576, 8.474], [8.099, 9.102, 5.83], [5.818, 3.69, 22.802], [4.348, 7.191, 24.19], [3.052, 1.944, 24.565], [4.434, 5.309, 20.854], [5.494, 8.941, 24.615], [5.067, 1.28, 17.403], [7.162, 5.464, 20.997], [8.347, 3.692, 22.612], [7.326, 2.329, 16.785], [6.934, 5.441, 23.093], [1.684, 1.944, 23.09], [7.503, 0.518, 14.642], [10.24, 7.727, 19.893], [2.129, 8.863, 20.88], [1.685, 8.943, 23.087], [0.634, 1.852, 19.329], [0.246, 1.941, 24.616], [6.108, 1.937, 18.947], [6.909, 3.833, 19.036], [3.053, 8.946, 24.562], [3.051, 5.447, 24.564], [4.348, 0.191, 24.192], [8.416, 3.702, 20.465], [3.952, 6.74, 15.614], [3.069, 3.811, 20.351], [10.103, -0.082, 19.48], [1.913, 1.979, 20.933], [1.583, 3.56, 18.974], [6.125, 8.951, 18.885], [3.098, 7.193, 22.605], [5.825, 0.071, 20.045], [5.493, 5.44, 24.615], [4.632, 10.241, 15.501], [8.302, 5.444, 24.569], [4.465, 2.424, 19.95], [1.031, 8.944, 19.055], [0.568, 3.693, 22.803], [7.585, 8.9, 20.766], [0.569, 7.193, 22.802], [0.246, 8.942, 24.615], [9.599, 7.192, 24.195], [7.456, 7.086, 18.77], [9.649, 2.072, 20.675], [5.777, 5.578, 19.32], [1.863, 5.486, 20.912], [7.374, 6.834, 16.494], [4.347, 3.69, 24.193], [8.348, 0.192, 22.61], [2.258, 7.284, 18.808], [8.304, 1.944, 24.57], [8.349, 7.191, 22.611], [6.524, 0.268, 16.241], [9.553, 5.245, 20.11], [6.935, 1.943, 23.095], [7.175, 1.979, 20.888], [8.956, 7.844, 15.414], [2.035, 5.081, 16.602], [3.098, 0.193, 22.606], [5.82, 0.193, 22.803], [9.6, 0.191, 24.194], [0.569, 0.192, 22.799], [1.683, 5.444, 23.089], [3.196, 6.997, 20.531], [5.494, 1.941, 24.62], [6.936, 8.942, 23.092], [8.352, 0.299, 20.392], [5.822, 7.191, 22.802], [9.598, 3.692, 24.196], [8.303, 8.945, 24.568], [8.554, 7.023, 20.497], [3.095, 3.693, 22.608], [0.245, 5.443, 24.617], [3.474, 8.494, 14.198], [9.498, 3.07, 18.295], [0.254, 8.131, 17.321], [2.611, 1.659, 16.5], [2.17, 9.46, 16.177], [8.767, 3.391, 16.608], [9.3, 1.451, 13.81], [4.428, 3.945, 15.641], [8.792, 5.249, 16.838], [5.056, 7.542, 19.839], [3.606, 0.265, 20.386], [4.209, 9.528, 18.268], [3.351, 0.159, 16.862], [10.486, 10.002, 12.216], [3.826, 5.237, 16.582], [7.533, 0.328, 18.422], [0.638, 5.64, 18.389], [10.577, 8.594, 15.545], [6.908, 5.996, 14.796], [1.681, 4.361, 12.049], [1.979, 0.337, 18.63], [6.681, 8.808, 16.86], [3.964, 4.81, 18.534], [5.076, 7.933, 12.712], [5.741, 5.951, 17.289], [10.082, 2.574, 15.788]]}, "notes_on_the_results": {"known_limit": "Where our DFT code holds a lanthanide's 4f shell in the core, it uses pslibrary's PAW files with an added f projector. That projector was set by agreement with VASP, so a repeat in VASP isn't wholly independent. "}, "run_times": ["melt and quench of 2 cells with the learned potential PET-MAD, 64 runs (170 atoms): 2,576 to 5,684 s each on 4 vCPUs (AMD EPYC, Intel Xeon).", "r²SCAN relaxation in our DFT code, 128 runs (170 atoms): 158 to 1,750 s each on 16 vCPUs (AMD EPYC, Intel Xeon).", "HSE06 single point in our DFT code, 4 runs (170 atoms): 580 to 999 s each on 16 vCPUs (AMD EPYC, Intel Xeon)."]}